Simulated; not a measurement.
{"formula": "NbFe2B2", "space_group": "I4/mmm", "property": "Bader charges", "method": {"name": "r²SCAN, with Bader's analysis of the density", "program": "our DFT code", "known_error": "In our tests on over 100 crystals, our DFT code's and VASP's mean charges of an element differed by 0.01 e in the median, and by about 0.3 e at most, in perchlorates, where our DFT code's match a calculation with all the electrons."}, "notes": ["A Bader charge is not an oxidation state: in a salt it's usually smaller, and in an alloy it also counts how the atoms share the space.", "Our own script averages the atoms' charges, and gives any maximum of the density on a bond between two like atoms of a non-metal or metalloid to those atoms.", "Electrons between the atoms, as in an electride, count as an atom's unless the density has a maximum there.", "The remaining notes are on the crystal's structure and ground state.", "r²SCAN puts the magnetic metals Cr, Fe and Co too low in energy beside many of their compounds, so one that has been made can seem unstable, most of all where that element is among its competing phases.", "r²SCAN can give a metal moments that are too large, or that the real one lacks, and can choose the wrong order."], "values": {"mean_charges_e": {"Nb": 1.48, "Fe": 0.18, "B": -0.92}, "mean_basin_volumes_Å3": {"Nb": 12.0, "Fe": 9.9, "B": 9.2}}, "structure": {"cell": {"a": 3.304, "c": 9.209}, "sites": [["Nb", "2a", 0, 0, 0], ["Fe", "4d", 0, 0.5, 0.25], ["B", "4e", 0, 0, 0.4051]], "relaxed_in": "r²SCAN", "starting_structure": "a calculated one from the Open Quantum Materials Database"}, "ground_state": {"method": "r²SCAN", "program": "our DFT code", "energy_above_hull_meV_per_atom": 45, "magnetic_order": "antiferromagnetic"}, "run_times": {"this_property": ["Our DFT code, r²SCAN single point with Bader charges (20 atoms, 512 k-points, spin-polarised): 48 s on 16 vCPUs (AMD EPYC)."]}}